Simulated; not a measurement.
{"formula": "NaCuO", "space_group": "I4/mmm", "property": "vacancy", "of": {"defect": "O vacancy", "charge": 0}, "method": {"name": "r²SCAN supercell, relaxed in a fixed cell", "program": "dft", "known_error": "In 25 pure metals the vacancy's energy was 0.3 eV from the measured one on average and up to 1.1 eV off, and O's in twelve oxides 0.8 eV and up to 1.9; no alloy or metallic compound was checked, and of magnetic compounds only two oxides, whose O vacancies were 0.3 and 0.9 eV too high."}, "notes": ["It is in a supercell of 96 atoms that repeats every 12.4 Å.", "In the compound the chemical potential of O is at most its element's, and wherever it is lower, the vacancy costs less by as much.", "Only the neutral defect was calculated, though in a crystal with a gap a charged one may cost less.", "The remaining notes are on the crystal's structure and ground state.", "r²SCAN puts Cu's and Ag's filled d levels too high, so such a compound's gap is typically 0.8 to 1.5 eV too narrow, and can close."], "structure": {"cell": {"a": 8.748, "c": 4.665}, "sites": [["Na", "8i", 0.3268, 0, 0], ["Cu", "8h", 0.3511, 0.3511, 0], ["O", "8j", 0.2052, 0.5, 0]], "relaxed_in": "r²SCAN", "starting_structure": "a measured one from the Crystallography Open Database"}, "values": {"formation_energy_with_its_atom_put_in_its_element_eV": 4.33, "the_same_with_no_atom_moved_eV": 4.63, "element_as": "O₂ molecules", "change_of_net_moment_muB": 0.0}, "ground_state": {"method": "r²SCAN", "program": "dft", "energy_above_hull_meV_per_atom": 0, "magnetic_order": "none"}, "notes_on_the_results": {"notes": ["Relaxing moves the nearest atoms: 2 Cu by 0.08 Å inwards.", "The crystal's gap in r²SCAN is 1.67 eV, and the vacancy leaves no level deep in it, and no free electrons or holes. Its filled levels lie in the valence band or near it, so any electrons that it frees lie that low, which doesn't rule out a deep donor.", "A learned potential (PET-OMat) gave DFT its first guess, and found no other low minimum by pushing the atoms around this vacancy."]}, "run_times": {"this_property": ["The learned potential PET-OMat, relaxations of a supercell with a vacancy (95 atoms, 1 defect position): 66 s on 16 vCPUs (AMD EPYC).", "r²SCAN relaxation in a fixed cell, 2 runs (9 k-points, 5 steps): 29 s (96 atoms) and 68 s (95 atoms) on 16 vCPUs (Intel Xeon).", "r²SCAN single point, 3 runs (95 atoms): from 56 s (16 k-points) to 2.0 min (9 k-points, spin-polarised) on 16 vCPUs (Intel Xeon), summing to 4.6 min.", "r²SCAN single point, 3 runs: from 23 s (12 atoms, 72 k-points) to 1.7 min (95 atoms, 9 k-points) on 4 vCPUs (Intel Xeon), summing to 3.0 min.", "Together these used 2.1 vCPU-hours.", "Its runs, timed or not, include those on the perfect crystal, but not any shared ones behind its element's energy."]}}